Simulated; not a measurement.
{"formula": "YCuBC", "space_group": "P4/nmm", "property": "optical response and colour of a metal", "method": {"name": "r²SCAN", "program": "dft", "known_error": "In our tests on 21 metals, its reflectance near 633 nm missed the measured one by 4 percentage points in the median, but by 19 to 28 in copper, TiN and AuAl₂, and in an earlier test by 38 in VN."}, "notes": ["The spectrum is that of independent particles, without local fields or spin–orbit coupling. The free electrons' damping isn't calculated, but taken as 0.1 eV. The transitions between bands are smeared by 0.1 eV, and their lifetimes, which would smooth peaks and dips, are left out.", "A reflectance is a flat surface's at normal incidence, and the colour is that of its mirror reflection in daylight. They and ε are means over polarisations. The film is free-standing and has that mean ε, and the sunlight is AM1.5G. The sphere is far smaller than the wavelength, and a value for a range is a mean over photon energy. The dip is the lowest clear local minimum from 390 to 750 nm, and its place is only rough.", "r²SCAN puts the filled d bands of Cu too high, so any transitions from them begin too low, in a true metal by some tenths of an eV.", "The lowest plasmon is taken as the first energy at which ε₁ rises through zero with an ε₂ under 2, or under 5 if that zero is sharp. The strongest peak of energy loss can lie far higher. Over 8 eV ε₁ often grazes zero, so the plasmon can be many eV wide, and another zero could have counted. Its energy hasn't been tested against measurement."], "structure": {"origin_choice": 2, "cell": {"a": 3.574, "c": 7.888}, "sites": [["Y", "2c", 0.25, 0.25, 0.3387], ["Cu", "2a", 0.75, 0.25, 0], ["B", "2c", 0.25, 0.25, 0.8297], ["C", "2c", 0.25, 0.25, 0.6457]], "relaxed_in": "r²SCAN", "starting_structure": "a calculated one from the Alexandria database"}, "values": {"unscreened_plasma_energy_of_free_electrons_eV": 4.08, "least_unscreened_plasma_energy_over_polarisations_eV": 3.13, "polarisation_of_plasmon_and_onset": "across c", "lowest_plasmon_eV": 17.0, "interband_onset_eV": null, "reflectance_percent": {"450 nm": 41, "550 nm": 38, "633 nm": 45, "650 nm": 45}, "permittivity_at_633_nm": {"ε1": -0.89, "ε2": 15}, "dip_in_reflectance": {"wavelength_nm": 520, "reflectance_percent": 38}, "interband_ε2": {"0.5 eV": 25, "0.75 eV": 17, "1 eV": 10, "1.25 eV": 12, "1.5 eV": 17, "2 eV": 14, "3 eV": 10, "5 eV": 4.5}, "plasmonic_quality_−ε1/ε2_at_633_nm": 0.06, "colour_CIELAB": {"L*": 69, "a*": 6, "b*": -1, "C*": 6}, "sunlight_absorbed_by_an_opaque_piece_percent": 50, "daylight_through_a_10_nm_film_percent": 37, "width_of_hyperbolic_range_eV": 0.16, "absorption_of_a_small_sphere_in_water_um2_per_um3": {"400 to 700 nm": 18, "700 to 1350 nm": 9.2}, "mean_interband_ε2_from_800_to_2500_nm": 15}, "ground_state": {"method": "r²SCAN", "program": "dft", "energy_above_hull_meV_per_atom": 28, "magnetic_order": "none"}, "notes_on_the_results": {"notes": ["The free electrons' plasma energy is 4.08 eV (4.5 across c and 3.1 along c). The plasmon is given for light polarised across c, where the crystal conducts best. That polarisation's ε₁ first rises through zero at 1.89 eV, but with an ε₂ of 7.7 that is too damped to count as a plasmon. The lowest zero that is sharp, or has little loss, is the plasmon at 17.00 eV.", "Up to 8 eV, the mean ε₂ of the transitions between bands has local peaks of 19 at 1.6 eV and 7.5 at 4.2 eV. For light polarised across c, the ε₂ of the transitions between bands is already over 1 at 0.3 eV, the lowest energy that is looked at, so no onset is given. A clear window, in which it stays under 1 just above the plasmon, is looked for only where the plasmon lies under 5 eV.", "At 633 nm, by axis, ε is 0.62 + 7.4i across c and −3.9 + 30i along c. Depending on the polarisation, it reflects 36% across c and 62% along c, a contrast of 27 points by the unrounded values.", "Between 0.5 and 5 eV, a small sphere of it in water absorbs with its most prominent peak at 4.80 eV, where its cross-section for each volume is 66 μm² per μm³ and ε is −0.47 + 4.1i for the polarisation that absorbs most. The sphere's plasmon needs ε₁ near −3.5 and a small ε₂.", "From 0.93 eV to 1.09 eV the crystal is hyperbolic: ε₁ is negative for one polarisation and positive for another, and in both larger in size than ε₂. The loss matters least at 0.99 eV, where ε is −15 + 12i across c and 16 + 13i along c. Its lower end is set by the positive ε₁, and just beyond it ε is 12 + 13i along c. Its upper end is set by the negative ε₁, and just beyond it ε is −8.9 + 9.2i across c."]}, "run_times": {"this_property": ["r²SCAN single point with independent-particle optics (8 atoms, 576 k-points, 81 bands, k·p interpolation between the k-points): 47 s on 4 vCPUs (AMD EPYC)."]}}